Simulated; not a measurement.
{"formula": "Rb3SrCe2S6", "space_group": "C2/m", "property": "orbital make-up of the electronic states", "method": {"name": "r²SCAN+rVV10, with Löwdin's projections of the states", "program": "our DFT code", "known_error": "In our tests on 61 crystals, our DFT code and VASP agreed within 0.05 eV on a centre and 1 point on a share nine times in ten, but another choice of orbitals often changes a share by 10 to 60% of itself, and typically moves a centre by 0.1 eV, or by 0.3 for an early metal's d and 0.7 for a metal's p."}, "notes": ["Our DFT code projects the states on free atoms' orbitals, made orthogonal by Löwdin's method, and our own script averages over energy, so counts and shares are approximate.", "A shell's centre is the mean energy of the middle 80% of its filled states, over all its element's atoms, and its marks are the means around their 10% and 90% points. Its count includes its share of the bonds, so a formally empty shell has one too.", "Energies are from the Fermi level, and states are counted down to −12 eV, or −17 for Rb 4p, Ce 5d and S 3p. A shell may have gaps between its marks, so its centre is a mean and needn't be a level. Weight in a distant band can pull a mark far out, and the centre too.", "Densities of states are of both spins, and are converged to about 5%, except beside narrow peaks and in dips. Those at the Fermi level are averaged over about 0.1 eV, so beside a steep edge they take in its tail.", "The empty d shell of Rb isn't projected on, though those of Ca, Sr and Ba are. So the other atoms' figures take in part of that weight, and can read up to about a fifth higher than they would beside one of those three.", "Most metals' empty p shells aren't projected on, so their neighbours' counts and shares take in part of that weight.", "The empty d shell of Sr is projected on for the shares, and not for the counts.", "The d shells of Sr and Ce are wide enough to take in part of the neighbours' states, so their weight in the filled states and at the Fermi level can be too high.", "These states are calculated without spin–orbit coupling, which would split Ce 4f and Rb 4p.", "The remaining notes are on the crystal's structure and ground state.", "r²SCAN leaves the 4f electron of trivalent Ce at the Fermi level, which can make an insulator a metal. A partly filled 4f shell has several states in r²SCAN, and a calculation can end in one that is up to 0.1 eV per atom above the lowest.", "r²SCAN+rVV10 can give a metal moments that are too large, or that the real one lacks, and can choose the wrong order."], "caution": "The crystal's structure or ground state is in some doubt; see the notes after the results.", "values": {"filled_shells": {"Rb 4p": {"electrons_per_atom": 6.0, "centre_eV": -11.08, "lower_mark_eV": -11.7, "upper_mark_eV": -10.8}, "Ce 5d": {"electrons_per_atom": 2.0, "centre_eV": null, "lower_mark_eV": null, "upper_mark_eV": -2.1}, "Ce 4f": {"electrons_per_atom": 1.1, "centre_eV": -0.85, "lower_mark_eV": -2.1, "upper_mark_eV": 0.0}, "S 3p": {"electrons_per_atom": 4.9, "centre_eV": -2.24, "lower_mark_eV": -3.1, "upper_mark_eV": -1.5}}, "states_at_the_fermi_level_per_eV_per_atom": 0.9, "mean_states_per_eV_per_atom_in_ranges_from_the_fermi_level": {"−1.5 to 0 eV": 0.19, "−0.3 to 0 eV": 0.29, "0 to 0.3 eV": 0.26, "0 to 1.5 eV": 1.36}, "shares_at_the_fermi_level_percent": {"Ce 4f": 99}, "states_at_the_fermi_level_per_eV_per_atom_of_its_element": {"Sr 4d": 0.01, "Ce 5d": 0.003, "Ce 4f": 5.37, "S 3p": 0.004}}, "structure": {"cell": {"a": 7.324, "b": 12.677, "c": 7.965, "beta": 107.86}, "sites": [["Rb", "2a", 0, 0, 0], ["Rb", "4g", 0, 0.3388, 0], ["Sr", "2d", 0, 0.5, 0.5], ["Ce", "4h", 0, 0.1673, 0.5], ["S", "4i", 0.2135, 0, 0.6969], ["S", "8j", 0.2426, 0.3235, 0.6989]], "relaxed_in": "r²SCAN+rVV10", "starting_structure": "a calculated one from the Alexandria database"}, "ground_state": {"method": "r²SCAN+rVV10", "program": "our DFT code", "energy_above_hull_meV_per_atom": 0, "magnetic_order": "antiferromagnetic", "kind_of_order_is_decided_in_this_method": false}, "notes_on_the_results": {"notes": ["Part of Ce 5d lies far down, among the s bands, which pull its lower mark down to −12.0 eV, and can pull its centre too, which comes out at −3.77 eV, so neither is given as a value.", "Within 1.5 eV of the Fermi level the density of states, per eV and atom and averaged over about 0.1 eV, is highest (4.71) at +1.20 eV. It stays above half of that from +1.07 to +1.38 eV. Unaveraged, it is under 0.002, as in a gap or a very light band, from about −1.33 to −0.08 eV.", "The remaining notes are on the crystal's structure and ground state.", "The magnetic order is undecided, since the states that were compared may fill their orbitals differently.", "The ground state's Fermi level lies less than 0.1 eV above a gap of about 1.3 eV, with 2 electrons between them for every 24 atoms, and less than 0.1 eV below a gap of about 0.6 eV, with 2 holes between them for every 24 atoms."]}, "run_times": {"this_property": ["Our DFT code, r²SCAN+rVV10 single point with density of states, 2 runs (24 atoms, 100 k-points, 480-point k-mesh for the density of states, spin-polarised): 12 to 19 min each on 16 vCPUs (Intel Xeon).", "Of these, the runs added for the analysis of the shells (methods run: r²SCAN+rVV10) used 3.1 vCPU-hours.", "Of these, the runs added for the analysis of the Fermi level (methods run: r²SCAN+rVV10) used 5.0 vCPU-hours.", "A calculation may also rest on runs that weren't added for it."]}}